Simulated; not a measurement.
{"formula": "Pt12Zn3Ga", "space_group": "P4/mmm", "property": "relaxed structure and formation energy", "method": {"name": "r²SCAN", "program": "our DFT code", "known_error": "On alloys and other crystals with few anions or none in our tests, it missed measured formation enthalpies by 0.05 eV per atom and volumes by 1.5% on average. Its competing phases and elements may have used any of our builds. Put on one zero, their energies agreed within 0.13 meV per atom in nine of ten, but about one magnetic run in fifty ended in another state."}, "notes": ["A learned potential took the relaxation's first steps, and DFT finished it. No distortion of lower symmetry was looked for, except any that an order of spins or orbitals brings, so the crystal may be unstable against one.", "The values with spin–orbit coupling rest on a further run, with no atom moved. All the others leave it out. In our tests on six compounds, our DFT code and VASP differed by 0.01 eV per atom on average in the coupling's effect on the formation energy.", "The hull is built from a list of measured and predicted phases of these elements, in the same method. Most of those were relaxed by a learned potential and then loosely by DFT, which in a few left the potential's cell as it was.", "In our tests the cohesive energies of 22 transition metals missed by 0.4 eV per atom on average, and a compound carries its elements' errors in proportion.", "The states at the Fermi level are averaged over about 0.1 eV.", "A label such as Pt1 counts that element's sites, in the structure's order.", "The formation energy is relative to fcc Pt, hcp Zn and α-Ga.", "Our list of phases has no other structure of this formula, so none was compared."], "structure": {"cell": {"a": 3.9, "c": 15.584}, "sites": [["Pt", "1a", 0, 0, 0], ["Pt", "1b", 0, 0, 0.5], ["Pt", "2g", 0, 0, 0.25], ["Pt", "4i", 0, 0.5, 0.1249], ["Pt", "4i", 0, 0.5, 0.3748], ["Zn", "1c", 0.5, 0.5, 0], ["Zn", "2h", 0.5, 0.5, 0.2495], ["Ga", "1d", 0.5, 0.5, 0.5]], "relaxed_in": "r²SCAN", "before_relaxation": {"source": "a calculated one from the Alexandria database", "space_group": "P4/mmm", "cell": {"a": 3.938, "c": 15.706}, "sites": [["Pt", "1a", 0, 0, 0], ["Pt", "1b", 0, 0, 0.5], ["Pt", "2g", 0, 0, 0.2499], ["Pt", "4i", 0, 0.5, 0.1248], ["Pt", "4i", 0, 0.5, 0.3748], ["Zn", "1c", 0.5, 0.5, 0], ["Zn", "2h", 0.5, 0.5, 0.2493], ["Ga", "1d", 0.5, 0.5, 0.5]]}}, "values": {"formation_energy_eV_per_atom": -0.385, "energy_above_hull_meV_per_atom": 8, "cohesive_energy_eV_per_atom": 5.1, "band_gap_eV": 0.0, "states_at_fermi_level_per_eV_per_atom": 0.8, "unenhanced_sommerfeld_coefficient_mJ_per_K2_per_mol_of_atoms": 1.88, "density_g_per_cm3": 18.27, "volume_Å3_per_atom": 14.81, "magnetic_order": "none", "formation_energy_with_spin_orbit_eV_per_atom": -0.358, "band_gap_with_spin_orbit_eV": 0.0, "states_at_fermi_level_with_spin_orbit_per_eV_per_atom": 0.89, "dimensions_of_bonding": 3, "is_polar": false, "nearest_neighbours_Å": {"Pt–Pt": 2.75, "Pt–Zn": 2.75, "Pt–Ga": 2.76}, "neighbours": {"Pt1, Pt3 and Pt4": "8 Pt at 2.75 to 2.76 Å and 4 Zn at 2.75 to 2.76 Å [cuboctahedron]", "Pt2": "4 Ga at 2.76 Å and 8 Pt at 2.76 Å [cuboctahedron]", "Pt5": "8 Pt (2 at 2.75 and 6 at 2.76 Å), 2 Ga at 2.76 Å and 2 Zn at 2.76 Å [cuboctahedron]", "Zn1 and Zn2": "12 Pt at 2.75 to 2.76 Å [cuboctahedron]", "Ga": "12 Pt at 2.76 Å [cuboctahedron]"}, "shortest_distances_of_other_pairs_Å": {"Zn–Zn": 3.89, "Ga–Ga": 3.9, "Zn–Ga": 3.9}, "lowest_mixture_of_other_formulas": [{"formula": "Pt3Zn", "space_group": "Pm-3m", "share_of_atoms": 0.75, "formation_energy_eV_per_atom": -0.364, "structure_is_from": "the Materials Project"}, {"formula": "Pt3Ga", "space_group": "P4/mbm", "share_of_atoms": 0.25, "formation_energy_eV_per_atom": -0.48, "structure_is_from": "the Materials Project"}], "energy_above_that_mixture_meV_per_atom": 8}, "notes_on_the_results": {"notes": ["The relaxed crystal is itself among the listed phases, one from Alexandria.", "No lower state came from starting with parallel or opposed spins."]}, "run_times": {"relaxation_and_ground_state": ["The learned potential PET-MAD, first guess at the structure, which DFT may not use (16 atoms): 17 s on 4 vCPUs (AMD EPYC).", "Our DFT code, r²SCAN single point, 2 runs (16 atoms): 21 s (32 k-points, spin-polarised) and 28 s (243 k-points, light settings) on 4 vCPUs (Intel Xeon).", "Our DFT code, r²SCAN single point, 13 runs (16 atoms): from 7 s to 31 s (both of those: 243 k-points, spin-polarised, light settings) on 16 vCPUs, summing to 3.5 min.", "Our DFT code, r²SCAN relaxation (16 atoms, 196 k-points, 4 steps): 15 s on 16 vCPUs (Intel Xeon).", "Our DFT code, r²SCAN single point with band energies (16 atoms, 196 k-points, bands at 111 k-points): 26 s on 16 vCPUs (Intel Xeon).", "Our DFT code, r²SCAN single point with density of states (16 atoms, 98 k-points, 784-point k-mesh for the density of states): 16 s on 16 vCPUs (Intel Xeon).", "Our DFT code, r²SCAN+SOC single point with density of states (16 atoms, 98 k-points, 784-point k-mesh for the density of states): 40 s on 16 vCPUs (Intel Xeon).", "Together these used 86 vCPU-minutes."]}}